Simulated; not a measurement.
{"material": "amorphous Zr₀.₈Sc₀.₂O₁.₉ on 4H-SiC", "family": "amorphous insulators on GaN and silicon carbide", "design": {"channel": "4H-SiC", "host": "Zr", "guest": "Sc", "share": 0.2, "nitrogen": 0}, "what": "one periodic stack of amorphous Zr₀.₈Sc₀.₂O₁.₉ and 4H-SiC(0001), with two interfaces", "formula": "Sc6Zr24C120H24O69Si120", "method": "Quenched from the melt with the learned potential PET-MAD, and partly relaxed in r²SCAN with the channel's inner planes held. The barriers use this stack's line-up, HSE06 edges for the channel, and dielectric-dependent PBE0 edges for the vibrating glass. The channel is two mirrored halves, whose backs are capped with hydrogen and face each other across a gap.", "check_against_measurements": {"summary": "Barriers for holes were compared with 18 photoemission values from three groups, mostly of simple oxides on GaN. A change of insulator within one group's values was 0.63 eV off, against 1.03 eV for predicting no change, but among the metal oxides alone it was hardly better than predicting no change. Barriers for electrons failed the same check (1.6 eV off, no better than no change), and oxynitrides, the interface's own dipole and the other properties are unchecked.", "properties": {"barrier for holes": {"bar": "missed, with an error in a change of 0.63 eV, where 0.5 was allowed and predicting no change gives 1.03", "least_change_taken_as_resolved": "0.65 eV"}}, "failed": {"barrier for electrons": "an error in a change of 1.63 eV, against a bar of 0.50 and 1.60 for predicting no change"}}, "known_limit": "Against 12 measured cases on GaN and SiC, ten of this method's conduction edges were within about 0.8 eV, as often high as low. MgO's was about 3 eV too low, and that of an oxide of Al and Ti 1.5 eV too high. So a change in the barrier for electrons between insulators was no better than predicting none.", "caveats": ["By our own rule, a cell is partly crystallised if its cations' strongest Bragg peak is over half a perfect crystal's. Glassy ones have 0.15 to 0.4 of it, and some lie between.", "The hybrid's gaps of these glasses can miss those of real films by about 2 eV either way. Silica's is 9.9 eV against a measured 8.9 (Afanas'ev and Stesmans, 2000), and MgO's barriers on GaN are 2.3 eV for holes and 0.1 for electrons, against a measured 1.2 and 2.8 (Supardan and colleagues, 2019)."], "quench_ps": 13.8, "partly_crystallised": false, "strongest_bragg_peak_of_the_cations": 0.228, "barriers_ev": {"electrons": 0.395, "holes": 2.193}, "r2scan_gap_at_one_k_point_ev": 2.679, "largest_force_left_ev_angstrom": 0.068, "structure_from_learned_potential": {"lattice_angstrom": [[9.228, 5.328, 0.0], [-9.228, 5.328, 0.0], [0.0, 0.0, 43.435]], "sites_fractional": [["Si", 0.9986, 0.5011, 0.6309], ["Si", 0.1643, 0.8349, 0.6301], ["Si", 0.9945, 0.9974, 0.6318], ["Si", 0.1631, 0.335, 0.6314], ["Si", 0.3278, 0.667, 0.6317], ["Si", 0.3369, 0.1705, 0.6328], ["Si", 0.4977, 0.5007, 0.6313], ["Si", 0.6635, 0.8334, 0.6301], ["Si", 0.4994, 0.0036, 0.6309], ["Si", 0.6674, 0.3348, 0.6314], ["Si", 0.8319, 0.666, 0.6311], ["Si", 0.8336, 0.1667, 0.6316], ["C", 0.1647, 0.6681, 0.616], ["C", 0.3333, 0.0034, 0.6168], ["C", 0.166, 0.1668, 0.6187], ["C", 0.3302, 0.5012, 0.6171], ["C", 0.4962, 0.8342, 0.6174], ["C", 0.5004, 0.3347, 0.6168], ["C", 0.6648, 0.6666, 0.6165], ["C", 0.8313, 0.9998, 0.6161], ["C", 0.6667, 0.1675, 0.6171], ["C", 0.8318, 0.5002, 0.6168], ["C", 0.9976, 0.834, 0.6166], ["C", 0.9985, 0.3336, 0.6163], ["Si", 0.1664, 0.6667, 0.5729], ["Si", 0.3336, 0.0011, 0.5732], ["Si", 0.1666, 0.1666, 0.5738], ["Si", 0.3325, 0.5003, 0.5733], ["Si", 0.499, 0.8334, 0.5733], ["Si", 0.5001, 0.3334, 0.5733], ["Si", 0.6664, 0.6664, 0.5731], ["Si", 0.8332, 1.0, 0.573], ["Si", 0.6667, 0.1667, 0.5733], ["Si", 0.8328, 0.5, 0.5732], ["Si", 0.9993, 0.8334, 0.5731], ["Si", 0.9999, 0.3333, 0.5731], ["C", 0.1667, 0.5, 0.5586], ["C", 0.3333, 0.8333, 0.5586], ["C", 0.1667, 1.0, 0.5586], ["C", 0.3333, 0.3333, 0.5586], ["C", 0.5, 0.6667, 0.5586], ["C", 0.5, 0.1667, 0.5586], ["C", 0.6667, 0.5, 0.5586], ["C", 0.8333, 0.8333, 0.5586], ["C", 0.6667, 1.0, 0.5586], ["C", 0.8333, 0.3333, 0.5586], ["C", 0.0, 0.6667, 0.5586], ["C", 0.0, 0.1667, 0.5586], ["Si", 0.1667, 0.5, 0.515], ["Si", 0.3333, 0.8333, 0.515], ["Si", 0.1667, 1.0, 0.515], ["Si", 0.3333, 0.3333, 0.515], ["Si", 0.5, 0.6667, 0.515], ["Si", 0.5, 0.1667, 0.515], ["Si", 0.6667, 0.5, 0.515], ["Si", 0.8333, 0.8333, 0.515], ["Si", 0.6667, 1.0, 0.515], ["Si", 0.8333, 0.3333, 0.515], ["Si", 0.0, 0.6667, 0.515], ["Si", 0.0, 0.1667, 0.515], ["C", 0.1667, 0.6667, 0.5005], ["C", 0.3333, 0.0, 0.5005], ["C", 0.1667, 0.1667, 0.5005], ["C", 0.3333, 0.5, 0.5005], ["C", 0.5, 0.8333, 0.5005], ["C", 0.5, 0.3333, 0.5005], ["C", 0.6667, 0.6667, 0.5005], ["C", 0.8333, 0.0, 0.5005], ["C", 0.6667, 0.1667, 0.5005], ["C", 0.8333, 0.5, 0.5005], ["C", 0.0, 0.8333, 0.5005], ["C", 0.0, 0.3333, 0.5005], ["Si", 0.1667, 0.6667, 0.457], ["Si", 0.3333, 0.0, 0.457], ["Si", 0.1667, 0.1667, 0.457], ["Si", 0.3333, 0.5, 0.457], ["Si", 0.5, 0.8333, 0.457], ["Si", 0.5, 0.3333, 0.457], ["Si", 0.6667, 0.6667, 0.457], ["Si", 0.8333, 0.0, 0.457], ["Si", 0.6667, 0.1667, 0.457], ["Si", 0.8333, 0.5, 0.457], ["Si", 0.0, 0.8333, 0.457], ["Si", 0.0, 0.3333, 0.457], ["C", 1.0, 0.5, 0.4426], ["C", 0.1667, 0.8333, 0.4426], ["C", 0.0, 0.0, 0.4426], ["C", 0.1667, 0.3333, 0.4426], ["C", 0.3333, 0.6667, 0.4426], ["C", 0.3333, 0.1667, 0.4426], ["C", 0.5, 0.5, 0.4426], ["C", 0.6667, 0.8333, 0.4426], ["C", 0.5, 1.0, 0.4426], ["C", 0.6667, 0.3333, 0.4426], ["C", 0.8333, 0.6667, 0.4426], ["C", 0.8333, 0.1667, 0.4426], ["Si", 1.0, 0.5, 0.399], ["Si", 0.1667, 0.8333, 0.399], ["Si", 0.0, 0.0, 0.399], ["Si", 0.1667, 0.3333, 0.399], ["Si", 0.3333, 0.6667, 0.399], ["Si", 0.3333, 0.1667, 0.399], ["Si", 0.5, 0.5, 0.399], ["Si", 0.6667, 0.8333, 0.399], ["Si", 0.5, 1.0, 0.399], ["Si", 0.6667, 0.3333, 0.399], ["Si", 0.8333, 0.6667, 0.399], ["Si", 0.8333, 0.1667, 0.399], ["C", 0.1667, 0.6667, 0.3845], ["C", 0.3333, 0.0, 0.3845], ["C", 0.1667, 0.1667, 0.3845], ["C", 0.3333, 0.5, 0.3845], ["C", 0.5, 0.8333, 0.3845], ["C", 0.5, 0.3333, 0.3845], ["C", 0.6667, 0.6667, 0.3845], ["C", 0.8333, 0.0, 0.3845], ["C", 0.6667, 0.1667, 0.3845], ["C", 0.8333, 0.5, 0.3845], ["C", 0.0, 0.8333, 0.3845], ["C", 0.0, 0.3333, 0.3845], ["H", 0.1667, 0.6667, 0.3599], ["H", 0.3333, 0.0, 0.3599], ["H", 0.1667, 0.1667, 0.3599], ["H", 0.3333, 0.5, 0.3599], ["H", 0.5, 0.8333, 0.3599], ["H", 0.5, 0.3333, 0.3599], ["H", 0.6667, 0.6667, 0.3599], ["H", 0.8333, 0.0, 0.3599], ["H", 0.6667, 0.1667, 0.3599], ["H", 0.8333, 0.5, 0.3599], ["H", 0.0, 0.8333, 0.3599], ["H", 0.0, 0.3333, 0.3599], ["Si", 0.0011, 0.5033, 0.001], ["Si", 0.1686, 0.8388, 0.9977], ["Si", 0.9955, 0.0024, 0.0005], ["Si", 0.1674, 0.338, 0.0014], ["Si", 0.3348, 0.6703, 0.9989], ["Si", 0.3334, 0.1697, 0.0005], ["Si", 0.4975, 0.4975, 1.0], ["Si", 0.667, 0.835, 0.0017], ["Si", 0.4993, 0.0025, 0.9988], ["Si", 0.6682, 0.3376, 0.9987], ["Si", 0.8366, 0.6698, 0.0001], ["Si", 0.8326, 0.1686, 0.0], ["C", 0.1688, 0.6716, 0.0133], ["C", 0.333, 0.0018, 0.0137], ["C", 0.165, 0.1687, 0.0144], ["C", 0.3342, 0.5042, 0.0147], ["C", 0.4993, 0.8355, 0.0142], ["C", 0.501, 0.3344, 0.0145], ["C", 0.6668, 0.6662, 0.014], ["C", 0.8318, 0.0025, 0.0155], ["C", 0.6658, 0.1691, 0.0134], ["C", 0.8346, 0.5027, 0.0146], ["C", 0.0023, 0.8374, 0.0138], ["C", 0.9994, 0.3355, 0.0146], ["Si", 0.1674, 0.6681, 0.0575], ["Si", 0.3331, 1.0, 0.0575], ["Si", 0.1663, 0.1669, 0.058], ["Si", 0.3337, 0.5011, 0.058], ["Si", 0.4995, 0.8336, 0.0578], ["Si", 0.5005, 0.3335, 0.0578], ["Si", 0.6667, 0.6662, 0.0578], ["Si", 0.8331, 0.0005, 0.0584], ["Si", 0.6661, 0.167, 0.0574], ["Si", 0.8333, 0.5004, 0.058], ["Si", 0.0009, 0.834, 0.0576], ["Si", 0.9996, 0.3336, 0.0581], ["C", 0.1667, 0.5, 0.0723], ["C", 0.3333, 0.8333, 0.0723], ["C", 0.1667, 1.0, 0.0723], ["C", 0.3333, 0.3333, 0.0723], ["C", 0.5, 0.6667, 0.0723], ["C", 0.5, 0.1667, 0.0723], ["C", 0.6667, 0.5, 0.0723], ["C", 0.8333, 0.8333, 0.0723], ["C", 0.6667, 1.0, 0.0723], ["C", 0.8333, 0.3333, 0.0723], ["C", 0.0, 0.6667, 0.0723], ["C", 0.0, 0.1667, 0.0723], ["Si", 0.1667, 0.5, 0.1159], ["Si", 0.3333, 0.8333, 0.1159], ["Si", 0.1667, 1.0, 0.1159], ["Si", 0.3333, 0.3333, 0.1159], ["Si", 0.5, 0.6667, 0.1159], ["Si", 0.5, 0.1667, 0.1159], ["Si", 0.6667, 0.5, 0.1159], ["Si", 0.8333, 0.8333, 0.1159], ["Si", 0.6667, 1.0, 0.1159], ["Si", 0.8333, 0.3333, 0.1159], ["Si", 0.0, 0.6667, 0.1159], ["Si", 0.0, 0.1667, 0.1159], ["C", 0.1667, 0.6667, 0.1305], ["C", 0.3333, 0.0, 0.1305], ["C", 0.1667, 0.1667, 0.1305], ["C", 0.3333, 0.5, 0.1305], ["C", 0.5, 0.8333, 0.1305], ["C", 0.5, 0.3333, 0.1305], ["C", 0.6667, 0.6667, 0.1305], ["C", 0.8333, 0.0, 0.1305], ["C", 0.6667, 0.1667, 0.1305], ["C", 0.8333, 0.5, 0.1305], ["C", 0.0, 0.8333, 0.1305], ["C", 0.0, 0.3333, 0.1305], ["Si", 0.1667, 0.6667, 0.1739], ["Si", 0.3333, 0.0, 0.1739], ["Si", 0.1667, 0.1667, 0.1739], ["Si", 0.3333, 0.5, 0.1739], ["Si", 0.5, 0.8333, 0.1739], ["Si", 0.5, 0.3333, 0.1739], ["Si", 0.6667, 0.6667, 0.1739], ["Si", 0.8333, 0.0, 0.1739], ["Si", 0.6667, 0.1667, 0.1739], ["Si", 0.8333, 0.5, 0.1739], ["Si", 0.0, 0.8333, 0.1739], ["Si", 0.0, 0.3333, 0.1739], ["C", 1.0, 0.5, 0.1883], ["C", 0.1667, 0.8333, 0.1883], ["C", 0.0, 0.0, 0.1883], ["C", 0.1667, 0.3333, 0.1883], ["C", 0.3333, 0.6667, 0.1883], ["C", 0.3333, 0.1667, 0.1883], ["C", 0.5, 0.5, 0.1883], ["C", 0.6667, 0.8333, 0.1883], ["C", 0.5, 1.0, 0.1883], ["C", 0.6667, 0.3333, 0.1883], ["C", 0.8333, 0.6667, 0.1883], ["C", 0.8333, 0.1667, 0.1883], ["Si", 1.0, 0.5, 0.2319], ["Si", 0.1667, 0.8333, 0.2319], ["Si", 0.0, 0.0, 0.2319], ["Si", 0.1667, 0.3333, 0.2319], ["Si", 0.3333, 0.6667, 0.2319], ["Si", 0.3333, 0.1667, 0.2319], ["Si", 0.5, 0.5, 0.2319], ["Si", 0.6667, 0.8333, 0.2319], ["Si", 0.5, 1.0, 0.2319], ["Si", 0.6667, 0.3333, 0.2319], ["Si", 0.8333, 0.6667, 0.2319], ["Si", 0.8333, 0.1667, 0.2319], ["C", 0.1667, 0.6667, 0.2464], ["C", 0.3333, 0.0, 0.2464], ["C", 0.1667, 0.1667, 0.2464], ["C", 0.3333, 0.5, 0.2464], ["C", 0.5, 0.8333, 0.2464], ["C", 0.5, 0.3333, 0.2464], ["C", 0.6667, 0.6667, 0.2464], ["C", 0.8333, 0.0, 0.2464], ["C", 0.6667, 0.1667, 0.2464], ["C", 0.8333, 0.5, 0.2464], ["C", 0.0, 0.8333, 0.2464], ["C", 0.0, 0.3333, 0.2464], ["H", 0.1667, 0.6667, 0.271], ["H", 0.3333, 0.0, 0.271], ["H", 0.1667, 0.1667, 0.271], ["H", 0.3333, 0.5, 0.271], ["H", 0.5, 0.8333, 0.271], ["H", 0.5, 0.3333, 0.271], ["H", 0.6667, 0.6667, 0.271], ["H", 0.8333, 0.0, 0.271], ["H", 0.6667, 0.1667, 0.271], ["H", 0.8333, 0.5, 0.271], ["H", 0.0, 0.8333, 0.271], ["H", 0.0, 0.3333, 0.271], ["O", 0.9546, 0.4367, 0.9039], ["O", 0.4831, 0.4884, 0.9625], ["O", 0.6081, 0.5315, 0.8432], ["O", 0.8437, 0.1634, 0.6687], ["O", 0.6417, 0.6756, 0.7263], ["O", 0.3419, 0.5099, 0.9127], ["O", 0.336, 0.6719, 0.9602], ["O", 0.4816, 0.869, 0.732], ["O", 0.5539, 0.9711, 0.8252], ["Zr", 0.318, 0.8428, 0.6955], ["O", 0.6642, 0.3221, 0.6695], ["O", 0.0784, 0.3838, 0.7884], ["O", 0.4927, 0.1362, 0.7942], ["O", 0.1586, 0.3359, 0.6703], ["Zr", 0.8849, 0.3126, 0.7654], ["Zr", 0.1958, 0.5968, 0.8118], ["Zr", 0.788, 0.7213, 0.8678], ["O", 0.0051, 0.5044, 0.9627], ["O", 0.1726, 0.3502, 0.9635], ["O", 0.2168, 0.7547, 0.8424], ["O", 0.7976, 0.7827, 0.8128], ["O", 0.9891, 0.8982, 0.8635], ["O", 0.6671, 0.8336, 0.9639], ["O", 0.9198, 0.6743, 0.9036], ["O", 0.4201, 0.965, 0.8814], ["Zr", 0.4454, 0.4858, 0.8729], ["O", 0.3577, 0.1859, 0.6712], ["O", 0.5533, 0.8566, 0.9144], ["Zr", 0.5554, 0.6517, 0.8117], ["O", 0.3151, 0.5086, 0.7211], ["O", 0.9741, 0.9884, 0.6699], ["O", 0.088, 0.2791, 0.9084], ["O", 0.6123, 0.7655, 0.8552], ["O", 0.8592, 0.9668, 0.7274], ["Sc", 0.131, 0.5, 0.6987], ["O", 0.6353, 0.1836, 0.7411], ["O", 0.1598, 0.0525, 0.9147], ["O", 0.4876, 0.3197, 0.7263], ["Zr", 0.9789, 0.1482, 0.7005], ["Zr", 0.4737, 0.6839, 0.7422], ["O", 0.2721, 0.0908, 0.8359], ["Zr", 0.1788, 0.2738, 0.8028], ["O", 0.2039, 0.6841, 0.9082], ["O", 0.0491, 0.627, 0.7859], ["O", 0.1706, 0.8469, 0.959], ["O", 0.8898, 0.6217, 0.8427], ["Sc", 0.9676, 0.2856, 0.874], ["O", 0.6214, 0.5983, 0.9018], ["O", 0.9744, 0.9945, 0.9627], ["O", 0.3722, 0.6194, 0.7843], ["Zr", 0.3631, 0.9682, 0.8317], ["O", 0.3018, 0.9759, 0.7273], ["O", 0.7725, 0.4078, 0.7818], ["O", 0.3522, 0.283, 0.8879], ["O", 0.6839, 0.3561, 0.9615], ["Zr", 0.8504, 0.623, 0.7976], ["O", 0.6604, 0.8301, 0.6679], ["Zr", 0.5353, 0.1883, 0.7], ["O", 0.1629, 0.199, 0.7204], ["O", 0.3692, 0.3216, 0.788], ["Zr", 0.371, 0.8711, 0.9251], ["O", 0.0044, 0.5019, 0.6679], ["O", 0.1661, 0.6818, 0.725], ["O", 0.9712, 0.3243, 0.7243], ["O", 0.0548, 0.4703, 0.8465], ["Zr", 0.7834, 0.7934, 0.6948], ["Sc", 0.5303, 0.6578, 0.9354], ["O", 0.1735, 0.8429, 0.6675], ["Zr", 0.341, 0.3503, 0.7002], ["O", 0.8338, 0.8726, 0.9108], ["Sc", 0.5984, 0.9387, 0.8684], ["Zr", 0.8538, 0.9255, 0.7747], ["Zr", 0.2708, 0.2728, 0.9316], ["Zr", 0.5452, 0.3232, 0.7718], ["O", 0.832, 0.672, 0.6687], ["O", 0.6241, 0.8308, 0.7785], ["O", 0.4881, 0.9937, 0.9612], ["Zr", 0.1446, 0.4881, 0.9299], ["O", 0.7899, 0.1092, 0.7789], ["O", 0.4835, 0.4916, 0.6683], ["O", 0.7811, 0.0992, 0.8882], ["O", 0.9577, 0.7985, 0.7643], ["O", 0.4918, 0.0099, 0.6701], ["Sc", 0.8407, 0.4998, 0.936], ["Zr", 0.7762, 0.0032, 0.9312], ["O", 0.6337, 0.5467, 0.7826], ["O", 0.3432, 0.5182, 0.8364], ["Zr", 0.9997, 0.8584, 0.9318], ["O", 0.3139, 0.6711, 0.67], ["O", 0.3179, 0.8592, 0.7875], ["Zr", 0.5607, 0.0033, 0.7733], ["O", 0.3301, 0.1807, 0.9632], ["O", 0.8543, 0.6751, 0.962], ["Sc", 0.044, 0.6241, 0.8722], ["O", 0.0844, 0.2196, 0.8462], ["Zr", 0.1466, 0.093, 0.8684], ["O", 0.8315, 0.1597, 0.9625], ["O", 0.042, 0.0851, 0.787], ["Zr", 0.1589, 0.8158, 0.7565]]}, "structure_after_r2scan": {"lattice_angstrom": [[9.228, 5.328, 0.0], [-9.228, 5.328, 0.0], [0.0, 0.0, 43.435]], "sites_fractional": [["Si", 0.9997, 0.5001, 0.6308], ["Si", 0.166, 0.8334, 0.6302], ["Si", 0.9954, 0.9966, 0.6314], ["Si", 0.1642, 0.334, 0.6309], ["Si", 0.3287, 0.6659, 0.6312], ["Si", 0.3376, 0.1691, 0.632], ["Si", 0.4993, 0.5, 0.631], ["Si", 0.6639, 0.8319, 0.6299], ["Si", 0.4999, 0.0021, 0.6307], ["Si", 0.6691, 0.3347, 0.6307], ["Si", 0.8331, 0.6651, 0.6304], ["Si", 0.8347, 0.166, 0.6316], ["C", 0.1653, 0.667, 0.6158], ["C", 0.3339, 0.0021, 0.6167], ["C", 0.1666, 0.1658, 0.6185], ["C", 0.3316, 0.5004, 0.6169], ["C", 0.4972, 0.8334, 0.6173], ["C", 0.5015, 0.3341, 0.6165], ["C", 0.6658, 0.666, 0.6162], ["C", 0.8315, 0.9987, 0.6162], ["C", 0.6675, 0.1664, 0.6171], ["C", 0.8334, 0.4998, 0.6164], ["C", 0.9995, 0.8334, 0.6166], ["C", 0.9992, 0.3327, 0.6162], ["Si", 0.1663, 0.6664, 0.5729], ["Si", 0.3336, 0.0008, 0.5731], ["Si", 0.1666, 0.1663, 0.5737], ["Si", 0.3326, 0.5001, 0.5732], ["Si", 0.4992, 0.8333, 0.5732], ["Si", 0.5003, 0.3333, 0.5732], ["Si", 0.6665, 0.6662, 0.573], ["Si", 0.8331, 0.9998, 0.573], ["Si", 0.6668, 0.1664, 0.5732], ["Si", 0.8332, 0.4999, 0.573], ["Si", 0.9998, 0.8334, 0.5731], ["Si", 0.9999, 0.3331, 0.5731], ["C", 0.1667, 0.5, 0.5586], ["C", 0.3333, 0.8333, 0.5586], ["C", 0.1667, 1.0, 0.5586], ["C", 0.3333, 0.3333, 0.5586], ["C", 0.5, 0.6667, 0.5586], ["C", 0.5, 0.1667, 0.5586], ["C", 0.6667, 0.5, 0.5586], ["C", 0.8333, 0.8333, 0.5586], ["C", 0.6667, 1.0, 0.5586], ["C", 0.8333, 0.3333, 0.5586], ["C", 0.0, 0.6667, 0.5586], ["C", 0.0, 0.1667, 0.5586], ["Si", 0.1667, 0.5, 0.515], ["Si", 0.3333, 0.8333, 0.515], ["Si", 0.1667, 1.0, 0.515], ["Si", 0.3333, 0.3333, 0.515], ["Si", 0.5, 0.6667, 0.515], ["Si", 0.5, 0.1667, 0.515], ["Si", 0.6667, 0.5, 0.515], ["Si", 0.8333, 0.8333, 0.515], ["Si", 0.6667, 1.0, 0.515], ["Si", 0.8333, 0.3333, 0.515], ["Si", 0.0, 0.6667, 0.515], ["Si", 0.0, 0.1667, 0.515], ["C", 0.1667, 0.6667, 0.5005], ["C", 0.3333, 0.0, 0.5005], ["C", 0.1667, 0.1667, 0.5005], ["C", 0.3333, 0.5, 0.5005], ["C", 0.5, 0.8333, 0.5005], ["C", 0.5, 0.3333, 0.5005], ["C", 0.6667, 0.6667, 0.5005], ["C", 0.8333, 0.0, 0.5005], ["C", 0.6667, 0.1667, 0.5005], ["C", 0.8333, 0.5, 0.5005], ["C", 0.0, 0.8333, 0.5005], ["C", 0.0, 0.3333, 0.5005], ["Si", 0.1667, 0.6667, 0.457], ["Si", 0.3333, 0.0, 0.457], ["Si", 0.1667, 0.1667, 0.457], ["Si", 0.3333, 0.5, 0.457], ["Si", 0.5, 0.8333, 0.457], ["Si", 0.5, 0.3333, 0.457], ["Si", 0.6667, 0.6667, 0.457], ["Si", 0.8333, 0.0, 0.457], ["Si", 0.6667, 0.1667, 0.457], ["Si", 0.8333, 0.5, 0.457], ["Si", 0.0, 0.8333, 0.457], ["Si", 0.0, 0.3333, 0.457], ["C", 1.0, 0.5, 0.4426], ["C", 0.1667, 0.8333, 0.4426], ["C", 0.0, 0.0, 0.4426], ["C", 0.1667, 0.3333, 0.4426], ["C", 0.3333, 0.6667, 0.4426], ["C", 0.3333, 0.1667, 0.4426], ["C", 0.5, 0.5, 0.4426], ["C", 0.6667, 0.8333, 0.4426], ["C", 0.5, 1.0, 0.4426], ["C", 0.6667, 0.3333, 0.4426], ["C", 0.8333, 0.6667, 0.4426], ["C", 0.8333, 0.1667, 0.4426], ["Si", 1.0, 0.5, 0.399], ["Si", 0.1667, 0.8333, 0.399], ["Si", 0.0, 0.0, 0.399], ["Si", 0.1667, 0.3333, 0.399], ["Si", 0.3333, 0.6667, 0.399], ["Si", 0.3333, 0.1667, 0.399], ["Si", 0.5, 0.5, 0.399], ["Si", 0.6667, 0.8333, 0.399], ["Si", 0.5, 1.0, 0.399], ["Si", 0.6667, 0.3333, 0.399], ["Si", 0.8333, 0.6667, 0.399], ["Si", 0.8333, 0.1667, 0.399], ["C", 0.1667, 0.6667, 0.3845], ["C", 0.3333, 0.0, 0.3845], ["C", 0.1667, 0.1667, 0.3845], ["C", 0.3333, 0.5, 0.3845], ["C", 0.5, 0.8333, 0.3845], ["C", 0.5, 0.3333, 0.3845], ["C", 0.6667, 0.6667, 0.3845], ["C", 0.8333, 0.0, 0.3845], ["C", 0.6667, 0.1667, 0.3845], ["C", 0.8333, 0.5, 0.3845], ["C", 0.0, 0.8333, 0.3845], ["C", 0.0, 0.3333, 0.3845], ["H", 0.1667, 0.6667, 0.3599], ["H", 0.3333, 0.0, 0.3599], ["H", 0.1667, 0.1667, 0.3599], ["H", 0.3333, 0.5, 0.3599], ["H", 0.5, 0.8333, 0.3599], ["H", 0.5, 0.3333, 0.3599], ["H", 0.6667, 0.6667, 0.3599], ["H", 0.8333, 0.0, 0.3599], ["H", 0.6667, 0.1667, 0.3599], ["H", 0.8333, 0.5, 0.3599], ["H", 0.0, 0.8333, 0.3599], ["H", 0.0, 0.3333, 0.3599], ["Si", 0.0017, 0.5001, 0.0013], ["Si", 0.1686, 0.8355, 0.9979], ["Si", 0.9951, 0.9985, 1.0], ["Si", 0.1677, 0.3345, 0.0017], ["Si", 0.3349, 0.6669, 0.999], ["Si", 0.3341, 0.1671, 0.0009], ["Si", 0.4979, 0.4949, 0.0004], ["Si", 0.6671, 0.8322, 0.0015], ["Si", 0.4989, 0.9994, 0.9988], ["Si", 0.6673, 0.3337, 0.9989], ["Si", 0.8365, 0.6663, 0.0], ["Si", 0.8322, 0.1652, 0.9999], ["C", 0.1689, 0.6689, 0.0134], ["C", 0.3332, 0.9994, 0.0138], ["C", 0.1646, 0.1653, 0.0143], ["C", 0.3342, 0.5013, 0.0149], ["C", 0.4997, 0.833, 0.014], ["C", 0.5013, 0.3321, 0.0148], ["C", 0.6673, 0.6642, 0.014], ["C", 0.8319, 0.9996, 0.0152], ["C", 0.6658, 0.1661, 0.0134], ["C", 0.8346, 0.4997, 0.0145], ["C", 0.002, 0.8346, 0.0137], ["C", 0.9994, 0.3324, 0.0146], ["Si", 0.1674, 0.6676, 0.0575], ["Si", 0.3332, 0.9995, 0.0575], ["Si", 0.1659, 0.166, 0.0579], ["Si", 0.3336, 0.5007, 0.0581], ["Si", 0.4995, 0.8332, 0.0577], ["Si", 0.5006, 0.3331, 0.058], ["Si", 0.6668, 0.6658, 0.0578], ["Si", 0.8331, 0.0, 0.0583], ["Si", 0.6661, 0.1664, 0.0574], ["Si", 0.8333, 0.4998, 0.0579], ["Si", 0.0008, 0.8337, 0.0576], ["Si", 0.9995, 0.3328, 0.0581], ["C", 0.1667, 0.5, 0.0723], ["C", 0.3333, 0.8333, 0.0723], ["C", 0.1667, 1.0, 0.0723], ["C", 0.3333, 0.3333, 0.0723], ["C", 0.5, 0.6667, 0.0723], ["C", 0.5, 0.1667, 0.0723], ["C", 0.6667, 0.5, 0.0723], ["C", 0.8333, 0.8333, 0.0723], ["C", 0.6667, 1.0, 0.0723], ["C", 0.8333, 0.3333, 0.0723], ["C", 0.0, 0.6667, 0.0723], ["C", 0.0, 0.1667, 0.0723], ["Si", 0.1667, 0.5, 0.1159], ["Si", 0.3333, 0.8333, 0.1159], ["Si", 0.1667, 1.0, 0.1159], ["Si", 0.3333, 0.3333, 0.1159], ["Si", 0.5, 0.6667, 0.1159], ["Si", 0.5, 0.1667, 0.1159], ["Si", 0.6667, 0.5, 0.1159], ["Si", 0.8333, 0.8333, 0.1159], ["Si", 0.6667, 1.0, 0.1159], ["Si", 0.8333, 0.3333, 0.1159], ["Si", 0.0, 0.6667, 0.1159], ["Si", 0.0, 0.1667, 0.1159], ["C", 0.1667, 0.6667, 0.1305], ["C", 0.3333, 0.0, 0.1305], ["C", 0.1667, 0.1667, 0.1305], ["C", 0.3333, 0.5, 0.1305], ["C", 0.5, 0.8333, 0.1305], ["C", 0.5, 0.3333, 0.1305], ["C", 0.6667, 0.6667, 0.1305], ["C", 0.8333, 0.0, 0.1305], ["C", 0.6667, 0.1667, 0.1305], ["C", 0.8333, 0.5, 0.1305], ["C", 0.0, 0.8333, 0.1305], ["C", 0.0, 0.3333, 0.1305], ["Si", 0.1667, 0.6667, 0.1739], ["Si", 0.3333, 0.0, 0.1739], ["Si", 0.1667, 0.1667, 0.1739], ["Si", 0.3333, 0.5, 0.1739], ["Si", 0.5, 0.8333, 0.1739], ["Si", 0.5, 0.3333, 0.1739], ["Si", 0.6667, 0.6667, 0.1739], ["Si", 0.8333, 0.0, 0.1739], ["Si", 0.6667, 0.1667, 0.1739], ["Si", 0.8333, 0.5, 0.1739], ["Si", 0.0, 0.8333, 0.1739], ["Si", 0.0, 0.3333, 0.1739], ["C", 1.0, 0.5, 0.1883], ["C", 0.1667, 0.8333, 0.1883], ["C", 0.0, 0.0, 0.1883], ["C", 0.1667, 0.3333, 0.1883], ["C", 0.3333, 0.6667, 0.1883], ["C", 0.3333, 0.1667, 0.1883], ["C", 0.5, 0.5, 0.1883], ["C", 0.6667, 0.8333, 0.1883], ["C", 0.5, 1.0, 0.1883], ["C", 0.6667, 0.3333, 0.1883], ["C", 0.8333, 0.6667, 0.1883], ["C", 0.8333, 0.1667, 0.1883], ["Si", 1.0, 0.5, 0.2319], ["Si", 0.1667, 0.8333, 0.2319], ["Si", 0.0, 0.0, 0.2319], ["Si", 0.1667, 0.3333, 0.2319], ["Si", 0.3333, 0.6667, 0.2319], ["Si", 0.3333, 0.1667, 0.2319], ["Si", 0.5, 0.5, 0.2319], ["Si", 0.6667, 0.8333, 0.2319], ["Si", 0.5, 1.0, 0.2319], ["Si", 0.6667, 0.3333, 0.2319], ["Si", 0.8333, 0.6667, 0.2319], ["Si", 0.8333, 0.1667, 0.2319], ["C", 0.1667, 0.6667, 0.2464], ["C", 0.3333, 0.0, 0.2464], ["C", 0.1667, 0.1667, 0.2464], ["C", 0.3333, 0.5, 0.2464], ["C", 0.5, 0.8333, 0.2464], ["C", 0.5, 0.3333, 0.2464], ["C", 0.6667, 0.6667, 0.2464], ["C", 0.8333, 0.0, 0.2464], ["C", 0.6667, 0.1667, 0.2464], ["C", 0.8333, 0.5, 0.2464], ["C", 0.0, 0.8333, 0.2464], ["C", 0.0, 0.3333, 0.2464], ["H", 0.1667, 0.6667, 0.271], ["H", 0.3333, 0.0, 0.271], ["H", 0.1667, 0.1667, 0.271], ["H", 0.3333, 0.5, 0.271], ["H", 0.5, 0.8333, 0.271], ["H", 0.5, 0.3333, 0.271], ["H", 0.6667, 0.6667, 0.271], ["H", 0.8333, 0.0, 0.271], ["H", 0.6667, 0.1667, 0.271], ["H", 0.8333, 0.5, 0.271], ["H", 0.0, 0.8333, 0.271], ["H", 0.0, 0.3333, 0.271], ["O", 0.9575, 0.4247, 0.9046], ["O", 0.4859, 0.4859, 0.9629], ["O", 0.6117, 0.5222, 0.8448], ["O", 0.8458, 0.1627, 0.6688], ["O", 0.6772, 0.6999, 0.7314], ["O", 0.3403, 0.496, 0.9132], ["O", 0.3367, 0.6656, 0.9602], ["O", 0.485, 0.859, 0.7332], ["O", 0.5507, 0.959, 0.8259], ["Zr", 0.3208, 0.8384, 0.696], ["O", 0.6714, 0.3268, 0.6687], ["O", 0.1011, 0.3568, 0.7925], ["O", 0.49, 0.1216, 0.7953], ["O", 0.1614, 0.3341, 0.6697], ["Zr", 0.9247, 0.3331, 0.769], ["Zr", 0.2085, 0.574, 0.8143], ["Zr", 0.7954, 0.7101, 0.8684], ["O", 0.0069, 0.4987, 0.9629], ["O", 0.1727, 0.3433, 0.9637], ["O", 0.2161, 0.7367, 0.8419], ["O", 0.8065, 0.7604, 0.8127], ["O", 0.0154, 0.8665, 0.8675], ["O", 0.6679, 0.8285, 0.9635], ["O", 0.9129, 0.6536, 0.9048], ["O", 0.4145, 0.9556, 0.881], ["Zr", 0.4494, 0.4737, 0.8743], ["O", 0.3593, 0.183, 0.6704], ["O", 0.5513, 0.8474, 0.914], ["Zr", 0.5671, 0.6479, 0.8135], ["O", 0.3311, 0.5126, 0.7201], ["O", 0.9751, 0.9866, 0.6696], ["O", 0.0868, 0.2641, 0.9094], ["O", 0.6426, 0.7768, 0.8543], ["O", 0.8701, 0.969, 0.7261], ["Sc", 0.1378, 0.497, 0.6972], ["O", 0.6015, 0.1622, 0.7398], ["O", 0.1638, 0.0425, 0.9163], ["O", 0.4924, 0.3238, 0.7249], ["Zr", 0.9819, 0.1507, 0.7009], ["Zr", 0.4851, 0.6792, 0.7437], ["O", 0.2599, 0.0778, 0.8326], ["Zr", 0.1697, 0.212, 0.8029], ["O", 0.205, 0.676, 0.9087], ["O", 0.0446, 0.5762, 0.7854], ["O", 0.1693, 0.8398, 0.9593], ["O", 0.8857, 0.594, 0.8439], ["Sc", 0.9705, 0.2706, 0.8748], ["O", 0.6221, 0.5951, 0.9021], ["O", 0.9723, 0.9867, 0.962], ["O", 0.3852, 0.611, 0.7852], ["Zr", 0.3601, 0.9532, 0.8312], ["O", 0.2808, 0.9491, 0.7284], ["O", 0.767, 0.3849, 0.7813], ["O", 0.351, 0.268, 0.8878], ["O", 0.6806, 0.3472, 0.9616], ["Zr", 0.8456, 0.5911, 0.7988], ["O", 0.66, 0.8257, 0.6679], ["Zr", 0.5372, 0.1908, 0.6978], ["O", 0.167, 0.198, 0.7197], ["O", 0.3622, 0.296, 0.7861], ["Zr", 0.3712, 0.8649, 0.9253], ["O", 0.0064, 0.4996, 0.6677], ["O", 0.1747, 0.6665, 0.7247], ["O", 0.9843, 0.3269, 0.7258], ["O", 0.0621, 0.4541, 0.8483], ["Zr", 0.7921, 0.797, 0.6931], ["Sc", 0.5273, 0.6512, 0.9359], ["O", 0.1785, 0.8395, 0.6676], ["Zr", 0.3444, 0.3486, 0.6995], ["O", 0.8421, 0.8694, 0.9092], ["Sc", 0.6012, 0.931, 0.8689], ["Zr", 0.8453, 0.8756, 0.7695], ["Zr", 0.2686, 0.2621, 0.9322], ["Zr", 0.5422, 0.304, 0.7705], ["O", 0.8337, 0.6699, 0.6681], ["O", 0.6361, 0.8285, 0.7803], ["O", 0.4871, 0.9881, 0.9611], ["Zr", 0.1446, 0.4796, 0.9304], ["O", 0.7909, 0.1266, 0.7779], ["O", 0.4889, 0.4921, 0.6681], ["O", 0.781, 0.0912, 0.8891], ["O", 0.9508, 0.7536, 0.7638], ["O", 0.4923, 0.007, 0.67], ["Sc", 0.8405, 0.4864, 0.9366], ["Zr", 0.7835, 0.9977, 0.9317], ["O", 0.6304, 0.527, 0.784], ["O", 0.364, 0.537, 0.8403], ["Zr", 0.9991, 0.8451, 0.9315], ["O", 0.3161, 0.6685, 0.6694], ["O", 0.3133, 0.8412, 0.7884], ["Zr", 0.5732, 0.0045, 0.774], ["O", 0.3319, 0.1756, 0.9636], ["O", 0.8544, 0.6679, 0.962], ["Sc", 0.0469, 0.6131, 0.8724], ["O", 0.0737, 0.1846, 0.8471], ["Zr", 0.151, 0.074, 0.8699], ["O", 0.8315, 0.1545, 0.9622], ["O", 0.0294, 0.0394, 0.7826], ["Zr", 0.1576, 0.7872, 0.7573]]}, "definitions": "The barrier for holes is the channel's valence edge less the insulator's, and that for electrons is the insulator's conduction edge less the channel's. By our own rule, the glass's valence edge passes over one filled level for every 20 anions, which in oxides usually puts it 0.2 to 0.7 eV under the highest, and with nitrogen can put it further. Its conduction edge passes over up to as many empty levels that are spread over fewer than ten atoms.", "run_times": ["r²SCAN and HSE06 on the channel's crystal (8 atoms): 8 s on 16 vCPUs (Intel Xeon).", "melt, quench and vibrations of the glass with PET-MAD, 6 runs (87 atoms): 1,671 to 1,768 s each on 4 vCPUs (AMD EPYC).", "r²SCAN relaxation of the glass in the DFT code, 6 runs (87 atoms): 64 to 250 s each on 16 vCPUs (AMD EPYC, Intel Xeon).", "levels of the glass in the DFT code, once with HSE06 and twice with dielectric-dependent PBE0, 6 runs (87 atoms): 143 to 413 s each on 16 vCPUs (AMD EPYC).", "melt and quench of the insulator on the channel with PET-MAD, 10 runs (267 atoms): 776 to 1,141 s each on 16 vCPUs (AMD EPYC, Intel Xeon).", "r²SCAN relaxation of the stack in the DFT code, 10 runs (363 atoms): 185 to 467 s each on 16 vCPUs (AMD EPYC, Intel Xeon)."]}